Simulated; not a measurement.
{"formula": "La4As3", "space_group": "I-43d", "property": "surface energy and work function", "of": {"face": "(2 1 1)", "terminations": ["half a plane of La, with La at 0.51 Å and As at 0.98 Å beneath it as cut", "half a plane of La, with La at 0.35 Å and As at 1.36 Å beneath it as cut"]}, "method": {"name": "r²SCAN+rVV10 on a slab", "program": "dft", "known_error": "In our r²SCAN tests, work functions were 0.2 eV too low on average and up to 0.7 (37 faces of 16 crystals), and five elements' mean surface energies within 21% of measurement; compounds' are untested."}, "notes": ["The surface stress is rough: in our test on one face of a metal, it went from 0.8 to 1.9 N/m with the mesh and the thickness.", "The cut leaves half of one plane on each side, and a face that ends in a whole plane can have very different values.", "The cut breaks 19.4 La–As (3.03 to 3.34 Å) and 12.6 La–La (3.57 to 3.98 Å) bonds per nm², for the two new faces together.", "The slab's two sides differ, so its energy and stress are their means, and any pair of numbers is in the order of the terminations.", "The slab is bare and stoichiometric. A learned potential (PET-OMat) chose its cut and starting positions, from which r²SCAN+rVV10 relaxed it, with its middle held. A reconstruction may have been missed, and no other thickness was tried."], "values": {"mean_surface_energy_J_per_m2": 1.13, "work_function_eV": [2.57, 2.42], "mean_tensile_surface_stress_averaged_over_directions_N_per_m": 0.7, "outer_atoms_move_out_from_slab_middle_A": [{"La": -0.23}, {"La": -0.27}]}, "structure": {"cell": {"a": 9.18}, "sites": [["La", "16c", 0.0678, 0.0678, 0.0678], ["As", "12a", 0.375, 0, 0.25]], "relaxed_in": "r²SCAN+rVV10", "starting_structure": "a calculated one from the Materials Project", "slab": {"atoms": 84, "thickness_A": 11.2, "surface_cell": {"a": 7.95, "b": 25.96, "gamma": 90.0}}}, "ground_state": {"method": "r²SCAN+rVV10", "program": "dft", "energy_above_hull_meV_per_atom": 21, "magnetic_order": "none"}, "notes_on_the_results": {"notes": ["Another cut of this face gives 1.09 J/m², as the mean of its two sides."]}, "run_times": {"this_property": ["The learned potential PET-OMat, first guess at the structure, which DFT may not use (14 atoms): 10 s on 4 vCPUs (AMD EPYC).", "The learned potential PET-OMat, screening and relaxations of candidate slabs, 3 runs (at most 112 atoms): from 55 s (1 face) to 2.7 min (8 faces) on 16 vCPUs (AMD EPYC), summing to 4.8 min.", "r²SCAN+rVV10 relaxation in a fixed cell, 7 runs (cell with vacuum): from 76 s (28 atoms, 25 k-points, 5 steps) to 14 min (84 atoms, 10 k-points, 6 steps) on 16 vCPUs (AMD EPYC), summing to 35 min.", "r²SCAN+rVV10 single point, 13 runs: from 35 s (14 atoms, 490 k-points) to 10 min (84 atoms, 21 k-points, cell with vacuum) on 16 vCPUs (AMD EPYC), summing to 41 min.", "Together these used 21 vCPU-hours.", "These runs were for 7 cuts of its faces together."]}}